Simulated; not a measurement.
{"material": "amorphous C₅₆H₄₄ at 1.587 g/cm³", "family": "covalent amorphous films", "design": {"base": "C", "second": "H", "second_percent": 44, "third": null, "third_percent": 0, "fourth": null, "fourth_percent": 0, "packing": 66}, "nominal_atomic_percent": {"C": 56.0, "H": 44.0}, "method": "Learned potentials (NEPs) cooled 6 melts of about 146 atoms (starting temperature 4000 K) at 8.8 to 35 K/ps, at the design's density. Of several coolings of each, the amorphous one of lowest energy was annealed by the learned potential PET-MAD. The amorphous ones were 6 from NEP89. r²SCAN+rVV10 then relaxed each glass's atoms at 0 K. Springs hindered gas molecules from forming while it was hot, and where there is Si they also hinder any O from bonding to C or H. The density is an input. So fast a quench leaves far more dangling bonds than a real film has, and the composition may really crystallise or unmix. VASP then calculated the cells in r²SCAN+rVV10 at one k-point, without spin. A cell counts as relaxed if no force is over 0.15 eV/Å. A learned potential proposes how the ions follow a strain or a field, and directions in which it slides are pinned. That can leave one cell's modulus a fifth too high. The moduli are Voigt's averages, an upper bound. Neighbours are counted within 0.4 Å of the sum of their covalent radii but not across four-membered rings, and their means are over the atoms other than hydrogen. The mean bond length averages each kind of bond's median, and leaves out bonds to hydrogen. The formation energy is from the elements' crystals and molecules, whose runs had their own cutoff and k-meshes, with no correction. The electrons' responses are plain r²SCAN's. The spectrum is of independent electrons on a finer mesh, with the empty bands raised by HSE06's shift. The index is at 633 nm, from ε∞ in a finite field, with that spectrum's dispersion. A defect's absorption can pull a cell's index below √ε∞.", "check_against_measurements": {"summary": "Against measurements on deposited films, at their measured densities, this method's mean error, and its root-mean-square error in a change, were: Young's modulus 15% high and 31% (9 cases, and 4 with no value); index 31% high and 76% (10 cases, and 7 with no value); dielectric constant κ 4% low and 23% (13 cases, and 1 with no value). Over amorphous materials of all sorts, they were 1% high and 2% for 50 bond lengths, and 1% high and 13% for 53 coordination numbers. The index did no better than predicting no change. No formation energy or thermal conductivity was compared.", "properties": {"Young's modulus": {"bar": "missed, with an error in a change of 31%, against a bar of 22% and 143% for predicting no change", "least_change_taken_as_resolved": "37%"}, "dielectric constant κ": {"bar": "missed, with an error in a change of 23%, against a bar of 15% and 40% for predicting no change", "least_change_taken_as_resolved": "27%"}, "mean bond length": {"bar": "missed, with an error in a change of 2.7% among films, against a bar of 2% and 22% for predicting no change", "least_change_taken_as_resolved": "4%"}, "mean coordination number": {"bar": "missed, with an error in a change of 13% (15% among films), against a bar of 10% and 69% for predicting no change", "least_change_taken_as_resolved": "17%"}}, "failed": {"refractive index": "an error in a change of 76%, against a bar of 3.5% and 18% for predicting no change"}}, "caution": "Some of these results are doubtful; see the notes after them.", "density_g_per_cm3": {"mean": 1.587, "standard_error": 0.0, "cells": 6}, "youngs_modulus_gpa": {"mean": 62.41, "standard_error": 4.472, "cells": 6}, "mean_coordination": {"mean": 3.288, "standard_error": 0.017, "cells": 6}, "mean_bond_length_angstrom": {"mean": 1.448, "standard_error": 0.008, "cells": 6}, "formation_energy_ev_per_atom": {"mean": 0.094, "standard_error": 0.009, "cells": 6}, "pressure_gpa": {"mean": 2.821, "standard_error": 0.27, "cells": 6}, "reuss_lower_bound_on_youngs_modulus_gpa": 46.286, "neighbours": {"C": {"C": {"number": 2.503, "median_distance_angstrom": 1.448}, "H": {"number": 0.785, "median_distance_angstrom": 1.09}}, "H": {"C": {"number": 1.0, "median_distance_angstrom": 1.09}}}, "notes_on_the_results": {"remarks": ["Cell 1 gave no response to a field. Its gap in r²SCAN is under 0.25 eV, which is too narrow for a finite field.", "Cell 2 gave no response to a field. Its ε∞ was very uneven or far too large, as a level in the gap can make it, and is left out.", "Cell 3 gave no response to a field. Its gap in r²SCAN is under 0.25 eV, which is too narrow for a finite field.", "Cell 4 gave no response to a field. Its gap in r²SCAN is under 0.25 eV, which is too narrow for a finite field.", "The cells together hold free molecules, which a real film might lose: 1 C3H6, 1 CH4.", "HSE06's highest filled and lowest empty levels at Γ, which may be a defect's, lie 0.44, 1.61, 0.33, 0.35 eV apart in the cells. It puts the six levels on each side of the gap 0.64 eV further apart, on average, than r²SCAN does."]}, "run_times": ["melt and quenches on learned NEPs in LAMMPS, and an anneal on PET-MAD-S 1.6, 6 runs (145 to 146 atoms): 10,347 to 11,283 s each on 4 vCPUs (AMD EPYC).", "r²SCAN+rVV10 relaxation in VASP, 6 runs (145 to 146 atoms): 604 to 2,866 s each on 16 vCPUs (AMD EPYC).", "r²SCAN response to a field in VASP, with no result, 3 runs: 56 to 76 s each on 16 vCPUs (AMD EPYC, Intel Xeon).", "r²SCAN+rVV10 elastic constants in VASP, 6 runs (145 to 146 atoms): 811 to 1,152 s each on 16 vCPUs (AMD EPYC).", "HSE06 levels in VASP, 4 runs (145 to 146 atoms): 75 to 503 s each on 16 vCPUs (AMD EPYC).", "r²SCAN optical spectrum in VASP, 4 runs (145 to 146 atoms): 365 to 420 s each on 16 vCPUs (AMD EPYC).", "r²SCAN response to a field in VASP (146 atoms): 817 s on 16 vCPUs (AMD EPYC).", "r²SCAN+rVV10 force constants in VASP (146 atoms): 569 s on 16 vCPUs (AMD EPYC)."]}